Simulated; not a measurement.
{"formula": "AgGaS2", "space_group": "Pmn2_1", "property": "Bader charges", "method": {"name": "r²SCAN, with Bader's analysis of the density", "program": "our DFT code", "known_error": "In our tests on over 100 crystals, our DFT code's and VASP's mean charges of an element differed by 0.01 e in the median, and by about 0.3 e at most, in perchlorates, where our DFT code's match a calculation with all the electrons."}, "notes": ["Sites are numbered by element in the order of the structure's list, and are given only where an element's atoms differ by 0.05 e or more.", "A Bader charge is not an oxidation state: in a salt it's usually smaller, and in an alloy it also counts how the atoms share the space.", "Our own script averages the atoms' charges, and gives any maximum of the density on a bond between two like atoms of a non-metal or metalloid to those atoms.", "The remaining notes are on the crystal's structure and ground state.", "r²SCAN puts Cu's and Ag's filled d levels too high, so such a compound's gap is typically 0.6 to 1.1 eV too narrow, and can close."], "caution": "The crystal's structure or ground state is in some doubt; see the notes after the results.", "structure": {"cell": {"a": 3.853, "b": 8.062, "c": 5.617}, "sites": [["Ag", "2a", 0, 0.1358, 0], ["Ga", "2a", 0, 0.6283, 0.0201], ["S", "2a", 0, 0.3952, 0.2711], ["S", "2a", 0, 0.8617, 0.2102]], "relaxed_in": "r²SCAN", "starting_structure": "a calculated one from the Alexandria database"}, "values": {"mean_charges_e": {"Ag": 0.44, "Ga": 1.29, "S": -0.86}, "charges_of_unlike_sites_e": {"S1": -0.9, "S2": -0.82}, "mean_basin_volumes_Å3": {"Ag": 21.8, "Ga": 13.2, "S": 26.2}}, "ground_state": {"method": "r²SCAN", "program": "our DFT code", "energy_above_hull_meV_per_atom": 109, "magnetic_order": "none"}, "notes_on_the_results": {"notes": ["The remaining notes are on the crystal's structure and ground state.", "The crystal lies 109 meV per atom above another structure of this formula, one from the Materials Project in space group I-42d."]}, "run_times": {"this_property": ["Our DFT code, r²SCAN single point with Bader charges (8 atoms, 210 k-points): 19 s on 4 vCPUs (AMD EPYC)."]}}